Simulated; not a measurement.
{"title": "GaCl(g) + H* → GaHCl*, at a surface Al atom on H-covered AlN(0001)", "sort": "insertion in a surface bond", "process": "epitaxy on AlN from the vapour, or its doping, pretreatment or contamination", "equation": "GaCl(g) + H* → GaHCl*", "surface": "H-covered AlN(0001): the face that ends in Al. Three top atoms in four bear H. The site is a surface Al atom. In the equation, * marks a group on the surface.", "molecules": ["gallium monochloride"], "series": [{"series": "insertion in a surface bond, as the reaction changes (crystal: AlN; face: (0001); cover of the other sites: H; at a surface Al atom, with one top atom in four uncovered)", "what_changes": "the reaction", "here": "GaCl(g) + H* → GaHCl*"}, {"series": "insertion in a surface bond, as the crystal changes (reaction: GaCl(g) + H* → GaHCl*; face: (0001); cover of the other sites: H)", "what_changes": "the crystal", "here": "AlN, at a surface Al atom, with one top atom in four uncovered"}, {"series": "insertion in a surface bond, as the face changes (reaction: GaCl(g) + H* → GaHCl*; crystal: AlN; cover of the other sites: H)", "what_changes": "the face", "here": "(0001), at a surface Al atom, with one top atom in four uncovered"}], "method": {"slab": "The slab has 8 atomic layers, and was built at the bulk's r²SCAN+rVV10 lattice constants. Its lowest two layers are held, as is the underside's ending of H on three dangling bonds in four and BF₃ on the fourth. The top's reconstruction and cover were chosen, and weren't tested against others. For this record DFT relaxed all but the 45 held atoms of the slab's 126 (Al₄₈B₃N₄₈H₁₈F₉), in a periodic cell of 10.75 by 10.75 Å at 120° (1.00 nm²) that is 27.5 Å high.", "dft": "Plane-wave PAW DFT in our DFT code, with a cutoff of 570 eV (around which the plane waves fade out), a 2×2 mesh of k-points shifted from Γ by 0.5 and 0.5 of a step, Gaussian smearing of 0.02 eV and a dipole correction. Each gas is one molecule in a box, at the same cutoff. Structures were converged on r²SCAN+rVV10's own forces, to 0.03 eV/Å unless a doubt says otherwise, by our optimiser, in which a learned potential only chooses the next point. Each energy is then a single point with a search for lower electronic states, magnetic ones included. The values in HSE06-D3(BJ), rev-vdW-DF2, RPBE and ωB97M-V are such single points on r²SCAN+rVV10's structures, and not those methods' own minima or saddles. RPBE has no dispersion term, so can put a state that dispersion binds, as it does a large adsorbed molecule, far too high.", "search": "Paths were searched with the potential PET-MAD (PET-MAD-S 1.6, learned from r²SCAN without spin), with D3(BJ) added. From 1 choice of reacting atoms it relaxed 109 poses with the bonds half made, tried to climb from 20 of them to saddles, and drove the bonds from 10 other starts, and found 13 paths, repeats included. 3 of the lowest paths were then tried in DFT. The record gives one that runs downhill from the gas if there is one, and otherwise the lowest, preferring those without side reactions. Each saddle has a negative curvature in DFT, and was followed down on both sides. A lower path, or another reaction altogether, may exist. Any barrier between the gas and the path's start wasn't searched for in DFT.", "zero_point_terms": "They are harmonic, from the vibrations of 7 atoms at and around the reacting bonds, with all the others held. Each is for r²SCAN+rVV10's own states, and needn't suit a method whose value is between others.", "warnings": "The optimiser's points go through the program's interface for dynamics, which can warn of a trajectory's energy whenever the search jumps to an unrelated structure. A real change of electronic state at a given structure shows against its single point, and is then listed as a doubt."}, "known_errors": ["This sort of step hasn't been checked against measurements. Where 17 of our saddles' energies from the gas were set against experiments, mostly for small molecules on silicon and metals, r²SCAN+rVV10 was off by 0.38 eV on average (70% of their mean size), and too low in 16. On the same structures the error was 0.30 eV (55%) in rev-vdW-DF2, 0.28 eV (51%) in RPBE.", "In 94 random steps of this kind, a second search with two to four times the tries found a path more than 0.1 eV lower, or one with no barrier, in 6, where barriers averaged 1.0 eV. Six slower ones hadn't ended, and neither search can find a mechanism that wasn't among its routes.", "On our structures, mostly of non-metals, VASP's single points repeated 133 of r²SCAN+rVV10's barriers to 0.008 eV on average (1% of their mean size), and 159 reaction energies to 0.012 eV (1%). A finer k-mesh moved such values by under 0.01 eV on average (under 1%), and by 0.17 eV at most.", "Energies are electronic ones, extrapolated to no smearing, with no zero-point, thermal or entropy terms and no spin–orbit coupling. They hold for this slab and coverage, and the slab's size wasn't varied for this case."], "doubts": ["Some of these results are doubtful; see the notes after them."], "reacting_bonds": {"site_and_mechanism": "the Ga atom enters the Al–H bond", "bonds_to_form": ["Ga127–Al6", "Ga127–H125"], "bonds_to_break": ["Al6–H125"]}, "outcome": "One saddle was found on the path.", "values": [{"quantity": "barrier, with further reactions", "definition": "The energy of the saddle less that of the path's start. It isn't that of the equation as written, since other bonds have changed too (in the path's start, Al1–Cl128 and H126–Ga127 formed, and Ga127–Cl128 parted).", "eV": {"r²SCAN+rVV10": 2.48, "HSE06-D3(BJ)": 2.63, "rev-vdW-DF2": 2.61, "RPBE": 2.54, "ωB97M-V": 2.84}, "agreement": "The slab's 4 methods with dispersion span 0.36 eV, or 15% of r²SCAN+rVV10's value.", "zero_point_term_to_add_eV": {"r²SCAN+rVV10": -0.03}}, {"quantity": "saddle's energy from the gas", "definition": "The energy of the saddle less that of the reactants apart. It's negative where the saddle lies below the gas's level.", "eV": {"r²SCAN+rVV10": -0.14, "HSE06-D3(BJ)": -0.17, "rev-vdW-DF2": 0.23, "RPBE": 0.84, "ωB97M-V": 0.3}, "agreement": "The slab's 4 methods with dispersion disagree on the sign, and span 0.47 eV, or 336% of r²SCAN+rVV10's value. RPBE, without dispersion, has the opposite sign to r²SCAN+rVV10.", "zero_point_term_to_add_eV": {"r²SCAN+rVV10": 0.01}}, {"quantity": "reverse barrier", "definition": "The energy of the saddle less that of the path's end.", "eV": {"r²SCAN+rVV10": 2.34, "HSE06-D3(BJ)": 2.4, "rev-vdW-DF2": 2.23, "RPBE": 2.2, "ωB97M-V": 2.57}, "agreement": "The slab's 4 methods with dispersion span 0.34 eV, or 15% of r²SCAN+rVV10's value.", "zero_point_term_to_add_eV": {"r²SCAN+rVV10": -0.04}}, {"quantity": "reaction energy", "definition": "The energy of the path's end less that of the reactants apart. It's negative where the step releases energy. The product is the minimum in which this path ends, and may not be the lowest.", "eV": {"r²SCAN+rVV10": -2.48, "HSE06-D3(BJ)": -2.57, "rev-vdW-DF2": -2.0, "RPBE": -1.36, "ωB97M-V": -2.27}, "agreement": "The slab's 4 methods with dispersion agree on the sign, and span 0.57 eV, or 23% of r²SCAN+rVV10's value. RPBE, without dispersion, has the same sign as r²SCAN+rVV10.", "zero_point_term_to_add_eV": {"r²SCAN+rVV10": 0.04}}], "rate_constants": {"about": "log₁₀ of rates in s⁻¹ over one saddle at one site, by harmonic transition-state theory. Each takes its method's energies, and r²SCAN+rVV10's quantum vibrations of the atoms that the zero-point terms cover, with those under 50 cm⁻¹ raised to that. The spread is that of the methods with dispersion. It isn't the whole error, since tunnelling, other paths, anharmonic motion and the other atoms' entropy are left out. None is given where a barrier is too low for the theory, or from a molecule that the method binds by under 3kT. They haven't been checked against measurements, and aren't rates of growth or etching.", "tables": [{"of": "From the gas over the saddle. It's for a free site and an ideal gas at 1 Torr, and holds while adsorbed molecules mostly desorb again. None is given where they would mostly fill the site.", "rates": [{"celsius": 1100, "log10_per_second": {"r²SCAN+rVV10": 2.0, "HSE06-D3(BJ)": 2.1, "rev-vdW-DF2": 0.6, "RPBE": -1.6, "ωB97M-V": 0.4}, "spread_in_decades": 1.7}, {"celsius": 1350, "log10_per_second": {"r²SCAN+rVV10": 2.0, "HSE06-D3(BJ)": 2.1, "rev-vdW-DF2": 0.9, "RPBE": -1.0, "ωB97M-V": 0.7}, "spread_in_decades": 1.4}, {"celsius": 1600, "log10_per_second": {"r²SCAN+rVV10": 2.1, "HSE06-D3(BJ)": 2.1, "rev-vdW-DF2": 1.1, "RPBE": -0.6, "ωB97M-V": 0.9}, "spread_in_decades": 1.2}]}, {"of": "Backwards from the path's end over the saddle.", "rates": [{"celsius": 1100, "log10_per_second": {"r²SCAN+rVV10": 4.4, "HSE06-D3(BJ)": 4.2, "rev-vdW-DF2": 4.9, "RPBE": 5.0, "ωB97M-V": 3.6}, "spread_in_decades": 1.3}, {"celsius": 1350, "log10_per_second": {"r²SCAN+rVV10": 5.8, "HSE06-D3(BJ)": 5.6, "rev-vdW-DF2": 6.1, "RPBE": 6.2, "ωB97M-V": 5.1}, "spread_in_decades": 1.0}, {"celsius": 1600, "log10_per_second": {"r²SCAN+rVV10": 6.7, "HSE06-D3(BJ)": 6.6, "rev-vdW-DF2": 7.0, "RPBE": 7.1, "ωB97M-V": 6.1}, "spread_in_decades": 0.9}]}]}, "notes": ["HSE06-D3(BJ)'s values are less sure, since the program warned of the path's start (dispersion reference change)."], "states": {"about": "All of these are r²SCAN+rVV10's, unless a key names another method. An atom's number is its place in the cell, and a bonded neighbour is any atom within about 1.3 times the sum of the covalent radii, which at a saddle can be a mere contact. Energies count from the surface before the step, with any arriving gas far away. An imaginary wavenumber is from DFT's curvature along a direction that the optimiser's model gave, so its size is a lower limit. Stiff vibrations are the harmonic ones above 1300 cm⁻¹, of the atoms around the reacting bonds alone. A slab's gap and edges are those of the whole thin slab at its k-points, surface states and underside included, so they aren't the material's own. Those points omit Γ, so they can overstate even the slab's gap, and serve only to compare states. Where a molecule has no bound empty level, its LUMO is a state of its box. The dipole is the whole cell's, and is positive where its positive end is on top.", "in_order": [{"state": "the surface before the step", "is": "a minimum", "lengths_Å": {"Al6–H125": 1.58}, "stiff_vibrations_per_cm": [1946], "bonded_neighbours_Å": {"Al6": "H125 1.58, N17 1.91, N16 1.93, N20 1.93", "H125": "Al6 1.58"}, "bader_charges_e": {"Al6": 2.44, "H125": -0.74}, "gap_eV": {"r²SCAN+rVV10": 4.08, "HSE06-D3(BJ)": 4.86}, "band_edges_from_the_vacuum_eV": {"r²SCAN+rVV10": {"highest_filled": -8.15, "lowest_empty": -4.07}, "HSE06-D3(BJ)": {"highest_filled": -8.65, "lowest_empty": -3.79}}, "dipole_e_Å": -0.35}, {"state": "the arriving gas", "is": "a molecule of GaCl", "bonded_neighbours_Å": {"Ga127": "Cl128 2.20"}, "bader_charges_e": {"Ga127": 0.65}, "homo_lumo_gap_eV": {"r²SCAN+rVV10": 4.64, "HSE06-D3(BJ)": 5.15}}, {"state": "the path's start", "is": "a minimum", "energy_eV": -2.62, "lengths_Å": {"Ga127–Al6": 3.39, "Ga127–H125": 1.97, "Al6–H125": 1.64}, "stiff_vibrations_per_cm": [1706], "bonded_neighbours_Å": {"Al6": "H125 1.64, N16 1.88, N17 1.89, N20 1.90", "H125": "Al6 1.64, Ga127 1.97", "Ga127": "H125 1.97, H126 1.97, Cl128 2.77"}, "bader_charges_e": {"Al6": 2.45, "H125": -0.71, "Ga127": 0.67, "sum over the atoms from the gas": -0.13}, "gap_eV": {"r²SCAN+rVV10": 3.6, "HSE06-D3(BJ)": 4.18}, "dipole_e_Å": 0.05, "other_bonds_since_the_reactants": "Al1–Cl128 and H126–Ga127 formed, and Ga127–Cl128 parted"}, {"state": "the saddle", "is": "a saddle", "energy_eV": -0.14, "lengths_Å": {"Ga127–Al6": 2.91, "Ga127–H125": 1.52, "Al6–H125": 2.64}, "angles_deg": {"H125–Al6–Ga127": 31, "Al6–H125–Ga127": 84}, "imaginary_wavenumber_per_cm": 877, "stiff_vibrations_per_cm": [2062], "bonded_neighbours_Å": {"Al6": "N16 1.91, N17 1.91, N20 1.96, Ga127 2.91", "H125": "Ga127 1.52", "Ga127": "H125 1.52, H126 1.60, Cl128 2.34, Al6 2.91"}, "bader_charges_e": {"Al6": 1.87, "H125": -0.23, "Ga127": 0.71, "sum over the atoms from the gas": -0.03}, "gap_eV": {"r²SCAN+rVV10": 1.56, "HSE06-D3(BJ)": 2.06}, "dipole_e_Å": -0.07, "other_bonds_since_the_reactants": "Al1–Cl128 and H126–Ga127 formed"}, {"state": "the path's end", "is": "a minimum", "energy_eV": -2.48, "lengths_Å": {"Ga127–Al6": 2.5, "Ga127–H125": 1.54, "Al6–H125": 4.0}, "stiff_vibrations_per_cm": [2015], "bonded_neighbours_Å": {"Al6": "N16 1.90, N17 1.91, N20 1.92, Ga127 2.50", "H125": "Ga127 1.54", "Ga127": "H125 1.54, H126 1.88, Al6 2.50, Cl128 2.57"}, "bader_charges_e": {"Al6": 2.36, "H125": -0.32, "Ga127": 0.32, "sum over the atoms from the gas": -0.46}, "gap_eV": {"r²SCAN+rVV10": 3.47, "HSE06-D3(BJ)": 4.1}, "dipole_e_Å": -0.09, "other_bonds_since_the_reactants": "Al1–Cl128 and H126–Ga127 formed"}]}, "structures": {"about": "Positions in Å of the reacting groups and the atoms that hold them, with the vacuum along +z. The slab is periodic in its plane, so two bonded atoms may be printed a cell apart. The minima and saddles are r²SCAN+rVV10's.", "the path's start": "Al1 3.58 0.00 16.09; Al6 3.56 3.09 16.07; N16 4.48 1.55 15.48; N17 1.79 3.10 15.42; N20 4.48 4.64 15.47; H125 3.40 3.10 17.71; H126 1.00 1.71 17.71; Ga127 2.22 2.36 19.10; Cl128 3.54 0.08 18.26", "the saddle": "Al1 3.59 0.02 16.07; Al6 3.50 3.01 16.15; N16 4.50 1.54 15.45; N17 1.76 3.15 15.35; N20 4.45 4.60 15.52; H125 3.22 3.22 18.77; H126 0.96 1.62 17.91; Ga127 2.35 1.99 18.62; Cl128 3.55 0.00 18.30", "the path's end": "Al1 3.59 0.00 16.08; Al6 3.54 3.07 16.11; N16 4.49 1.55 15.47; N17 1.78 3.11 15.38; N20 4.47 4.63 15.49; H125 2.30 2.51 19.87; H126 1.10 1.75 17.72; Ga127 2.70 2.48 18.39; Cl128 3.56 0.06 18.27"}, "notes_on_the_results": {"doubts": ["By the path's start, Al1–Cl128 and H126–Ga127 formed, and Ga127–Cl128 parted too. The equation doesn't show that, and the energies include it.", "Another proposed path, which might be lower, came to nothing in DFT. It reacted in another way first."]}, "run_times": ["relaxations with the learned potential PET-MAD and D3(BJ) (126 atoms): 29 s on 8 vCPUs (Intel Xeon).", "search for the step's paths with the learned potential PET-MAD and D3(BJ) (128 atoms): 2,921 s on 16 vCPUs (AMD EPYC).", "r²SCAN+rVV10 relaxation in our DFT code, with the learned potential PET-MAD choosing the steps, 3 runs (126 to 128 atoms): 48 to 440 s each on 16 vCPUs (AMD EPYC, Intel Xeon).", "r²SCAN+rVV10 single point in our DFT code, with a search for lower electronic states, 6 runs (126 to 128 atoms): 72 to 425 s each on 16 vCPUs (AMD EPYC, Intel Xeon).", "r²SCAN+rVV10 relaxation of a molecule in our DFT code, with the learned potential PET-MAD choosing the steps (2 atoms): 22 s on 8 vCPUs (AMD EPYC).", "r²SCAN+rVV10 single point of a molecule in our DFT code, with a search for lower electronic states (2 atoms): 35 s on 8 vCPUs (AMD EPYC).", "r²SCAN+rVV10 search for saddles and their ends in our DFT code, with the learned potential PET-MAD choosing the steps (128 atoms): 1,706 s on 16 vCPUs (AMD EPYC).", "rev-vdW-DF2 single point of a molecule in our DFT code, with a search for lower electronic states (2 atoms): 21 s on 8 vCPUs (AMD EPYC).", "RPBE single point of a molecule in our DFT code, with a search for lower electronic states (2 atoms): 11 s on 8 vCPUs (AMD EPYC).", "HSE06-D3(BJ) single point of a molecule in our DFT code, with a search for lower electronic states (2 atoms): 19 s on 8 vCPUs (AMD EPYC).", "ωB97M-V single point of a molecule in our DFT code, with a search for lower electronic states (2 atoms): 43 s on 8 vCPUs (AMD EPYC).", "rev-vdW-DF2 single point in our DFT code, with a search for lower electronic states (126 atoms): 51 s on 16 vCPUs (AMD EPYC).", "RPBE single point in our DFT code, with a search for lower electronic states (126 atoms): 41 s on 16 vCPUs (AMD EPYC).", "HSE06-D3(BJ) single point in our DFT code, with a search for lower electronic states (126 atoms): 20 s on one H200.", "ωB97M-V single point in our DFT code, with a search for lower electronic states (126 atoms): 5,198 s on 16 vCPUs (Intel Xeon).", "rev-vdW-DF2 single points on 3 structures in our DFT code, with a search for lower electronic states (128 atoms): 424 s on 16 vCPUs (Intel Xeon).", "RPBE single points on 3 structures in our DFT code, with a search for lower electronic states (128 atoms): 660 s on 16 vCPUs (Intel Xeon).", "HSE06-D3(BJ) single points on 3 structures in our DFT code, with a search for lower electronic states (128 atoms): 61 s on one H100.", "ωB97M-V single points on 3 structures in our DFT code, with a search for lower electronic states (128 atoms): 177 s on one H100.", "r²SCAN+rVV10 force constants by finite differences in our DFT code, 4 runs (126 to 128 atoms): 237 to 792 s each on 16 vCPUs (AMD EPYC, Intel Xeon).", "r²SCAN+rVV10 force constants by finite differences in our DFT code (2 atoms): 49 s on 8 vCPUs (Intel Xeon)."]}